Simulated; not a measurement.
{"formula": "Cs2NiFe(CN)6", "space_group": "Fm-3m", "property": "electronic permittivity and Born charges", "method": {"name": "HSE06 perturbation theory, with the ions held, on the structure from r²SCAN, in its magnetic order", "program": "dft", "known_error": "In our tests of HSE06 on 15 magnetic insulators, beside four in which it gave no value or didn't finish, the electronic permittivity was typically 6% from the measured one, and no crystal's mean error was much over 10%, except in two compounds of Eu, whose values were 20 and 51% too high."}, "notes": ["The indices and the reflectance, at normal incidence, hold well below the gap and above the vibrations, and the polarisability is by Clausius and Mossotti's relation.", "Tensors have x along a and y in the plane of a and b, and a Born tensor is that of the atom at its site's listed position, with a row for each direction of the field.", "The structure's stability wasn't tested in HSE06.", "The remaining notes are on the crystal's structure and ground state.", "r²SCAN can choose the wrong magnetic order, or give one to a crystal that really has none."], "caution": "The crystal's structure or ground state is in some doubt; see the notes after the results.", "values": {"electronic_permittivity": 2.99, "refractive_index": 1.73, "principal_refractive_indices": [1.728, 1.728, 1.728], "birefringence": 0.0, "reflectance_below_the_gap": 0.071, "electronic_polarisability_Å3_per_formula_unit": 25.3, "electronic_permittivity_tensor": [[2.99, 0, 0], [0, 2.99, 0], [0, 0, 2.99]], "born_charges_e": [{"site": "Cs", "mean": 1.32}, {"site": "Ni", "mean": 2.18}, {"site": "Fe", "mean": -2.3}, {"site": "C", "mean": 0.73, "tensor": [[1.77, 0, 0], [0, 0.21, 0], [0, 0, 0.21]]}, {"site": "N", "mean": -1.15, "tensor": [[-2.1, 0, 0], [0, -0.67, 0], [0, 0, -0.67]]}]}, "structure": {"cell": {"a": 10.213}, "sites": [["Cs", "8c", 0.25, 0.25, 0.25], ["Ni", "4a", 0, 0, 0], ["Fe", "4b", 0.5, 0.5, 0.5], ["C", "24e", 0.3157, 0, 0], ["N", "24e", 0.2013, 0, 0]], "relaxed_in": "r²SCAN", "starting_structure": "a calculated one from the Materials Project"}, "ground_state": {"method": "r²SCAN", "program": "dft", "energy_above_hull_meV_per_atom": 12, "magnetic_order": "ferromagnetic", "kind_of_order_is_decided_in_this_method": false}, "notes_on_the_results": {"notes": ["The remaining notes are on the crystal's structure and ground state.", "The magnetic order is undecided, since the lowest states are too close to rank with confidence. The spins lie 7.2 Å or more apart and hardly couple, so they would be paramagnetic at all but the lowest temperatures.", "The gap depends on the order: in r²SCAN and on the same k-points, another state, with opposed spins and no net moment, has a gap that is 0.09 eV wider.", "Without a U, the gap in r²SCAN of a compound with moments on an open d shell can be several times too narrow."]}, "run_times": {"this_property": ["HSE06 single point (16 atoms, 2×2×2 k-mesh, spin-polarised): 12 s on 16 vCPUs (AMD EPYC).", "HSE06 DFPT permittivity and Born charges with their ground state (16 atoms, 2×2×2 k-mesh, further k-points of its own for the field's response, spin-polarised): 68 s on 16 vCPUs (AMD EPYC).", "Together these used 21 vCPU-minutes."]}}